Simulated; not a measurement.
{"formula": "SrCa6Sn3N2", "space_group": "Cmmm", "property": "optical response and colour of a metal", "method": {"name": "r²SCAN", "program": "dft", "known_error": "In our tests on 21 metals, its reflectance near 633 nm missed the measured one by 4 percentage points in the median, but by 19 to 28 in copper, TiN and AuAl₂, and in an earlier test by 38 in VN."}, "notes": ["The spectrum is that of independent particles, without local fields or spin–orbit coupling. The free electrons' damping isn't calculated, but taken as 0.1 eV. The transitions between bands are smeared by 0.1 eV, and their lifetimes, which would smooth peaks and dips, are left out.", "A reflectance is a flat surface's at normal incidence, and the colour is that of its mirror reflection in daylight. They and ε are means over polarisations. The film is free-standing and has that mean ε, and the sunlight is AM1.5G. The sphere is far smaller than the wavelength, and a value for a range is a mean over photon energy. The dip is the lowest clear local minimum from 390 to 750 nm, and its place is only rough."], "caution": "Some of these results are doubtful; see the notes after them.", "structure": {"cell": {"a": 4.864, "b": 24.632, "c": 4.958}, "sites": [["Sr", "2a", 0, 0, 0], ["Ca", "4i", 0, 0.1993, 0], ["Ca", "4i", 0, 0.3991, 0], ["Ca", "4j", 0, 0.0974, 0.5], ["Sn", "2c", 0.5, 0, 0.5], ["Sn", "4j", 0, 0.2901, 0.5], ["N", "4i", 0, 0.1078, 0]], "relaxed_in": "r²SCAN", "starting_structure": "a calculated one from the Open Quantum Materials Database"}, "values": {"unscreened_plasma_energy_of_free_electrons_eV": null, "polarisation_of_plasmon_and_onset": "none, as they are those of the mean ε", "lowest_plasmon_eV": null, "interband_onset_eV": null, "reflectance_percent": {"450 nm": 39, "550 nm": 40, "633 nm": 37, "650 nm": 36}, "permittivity_at_633_nm": {"ε1": 10, "ε2": 9.9}, "dip_in_reflectance": {"wavelength_nm": 670, "reflectance_percent": 35}, "interband_ε2": {"0.5 eV": 14, "0.75 eV": 4.6, "1 eV": 5.6, "1.25 eV": 7.2, "1.5 eV": 12, "2 eV": 11, "3 eV": 11, "5 eV": 5.5}, "colour_CIELAB": {"L*": 69, "a*": -2, "b*": 0, "C*": 2}, "sunlight_absorbed_by_an_opaque_piece_percent": 62, "daylight_through_a_10_nm_film_percent": 35, "width_of_hyperbolic_range_eV": 0.0, "absorption_of_a_small_sphere_in_water_um2_per_um3": {"400 to 700 nm": 13, "700 to 1350 nm": 3.8}, "mean_interband_ε2_from_800_to_2500_nm": 7.5}, "ground_state": {"method": "r²SCAN", "program": "dft", "energy_above_hull_meV_per_atom": 13, "magnetic_order": "none"}, "notes_on_the_results": {"notes": ["In this method it is a semimetal, whose few free carriers depend on how the Fermi level is smeared. Their plasma energy comes out about 1.5 eV (2.0 along a, 0.6 along b and 1.5 along c), which is too rough to count as a value, and the plasmon gets none either.", "Up to 8 eV, the mean ε₂ of the transitions between bands has local peaks of 18 at 0.4 eV, 13 at 1.6 eV, 13 at 2.2 eV and 14 at 3.4 eV. It is already over 1 at 0.3 eV, the lowest energy that is looked at, so no onset is given.", "At 633 nm, by axis, ε is 11 + 13i along a, 9.6 + 11i along b and 9.9 + 5.5i along c. Depending on the polarisation, it reflects 42% along a, 39% along b and 31% along c, a contrast of 11 points.", "The absorption of a small sphere of it in water has no strong, clear peak between 0.5 and 5 eV, but rises to 94 μm² per μm³ by 5 eV. The sphere's plasmon needs ε₁ near −3.5 and a small ε₂.", "From 3.41 eV to 4.44 eV, ε₁ is negative for one polarisation and positive for another, and that is the widest of several such stretches. But to count as hyperbolic it has to be larger in size than ε₂ in both, and no such range is 0.05 eV wide. Within that stretch it comes nearest at 3.84 eV, where ε is −2.6 + 9.5i along a, −0.65 + 13i along b and 3.3 + 12i along c."]}, "run_times": {"this_property": ["r²SCAN single point with independent-particle optics (12 atoms, 243 k-points, 180 bands, k·p interpolation between the k-points): 2.4 min on 4 vCPUs (AMD EPYC)."]}}